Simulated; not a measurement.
{"formula": "CuAl0.5Ga0.5Te2", "space_group": "I-42d", "property": "random alloy", "of": {"alloy": "CuAl1-xGaxTe2", "x": 0.5}, "method": {"name": "r²SCAN+rVV10 on a special quasirandom cell of 96 atoms, at 0 K and without the entropy of mixing; the gap is HSE06's without spin–orbit coupling, self-consistent on one k-point, plus what a dense mesh adds in the end members, and with degenerate band edges averaged", "program": "The DFT code, and icet 4.0 for the arrangement", "known_error": "In our tests on 14 alloys of tetrahedral semiconductors, the gap (with spin–orbit coupling, where that was calculated) was on average 0.2 eV narrower than the measured one (mostly at low temperature); outside the nitrides the bowing was on average 0.1 eV off, and usually too small; and six alloys' interaction parameters lay on average 0.03 eV from those fitted to phase diagrams, usually above."}, "notes": ["A point with no name holds a band edge of an end member, and in the alloy may lie on a valley's slope.", "The distances are means over each shared site's 4 nearest atoms.", "The formation energy is relative to fcc Cu, α-Ga, fcc Al and trigonal Te.", "Coordinates of k are in the reciprocal axes of the conventional cell."], "structure": {"cell": {"a": 6.008, "c": 11.954}, "sites": [["Cu", "4a", 0, 0, 0], [{"Al": 0.5, "Ga": 0.5}, "4b", 0, 0, 0.5], ["Te", "8d", 0.2395, 0.25, 0.125]], "relaxed_in": "r²SCAN+rVV10", "starting_structure": "one between the relaxed CuAlTe2 and CuGaTe2, both begun in the structure of CuAlTe2, which is a calculated one from the Materials Project"}, "values": {"band_gap_eV": 1.72, "band_gap_with_spin_orbit_eV": 1.55, "gap_type": "direct", "valence_top_at": "Γ", "conduction_bottom_at": "Γ", "gaps_to_the_conduction_edge_at_other_points_eV": {"zone-boundary point k = (0.5, 0.5, 0)": 1.81, "near k = (0.06, 0, 1)": 1.94}, "bowing_at_this_x_eV": 0.46, "end_members_gaps_in_this_structure_eV": {"CuAlTe2": 2.27, "CuGaTe2": 1.39}, "mixing_energy_meV_per_atom": 0.5, "interaction_parameter_eV_per_shared_site": 0.008, "formation_energy_eV_per_atom": -0.358, "density_g_per_cm3": 5.65, "volume_Å3_per_atom": 26.97, "volume_above_vegards_law_percent": 0.0, "mean_nearest_neighbour_distances_Å": {"Al–Te": 2.63, "Ga–Te": 2.64}}, "measured": ["Measured on AlGa(CuTe2)2 (alloy, I-42d): band gap 1.42 eV (nanostructure).", "Measured on AlGa(CuTe2)2 (alloy, I-42d): band gap 1.65 eV (film, optical absorption)."], "ground_state": {"method": "r²SCAN+rVV10", "program": "dft", "energy_above_hull_meV_per_atom": 1}, "notes_on_the_results": {"notes": ["The gap with spin–orbit coupling is HSE06's, less the 0.17 eV that the coupling takes from r²SCAN+rVV10's gap in this cell.", "The structure is the supercell's average, in CuAlTe2's symmetry, and the atoms lie up to 0.01 Å from its sites. A learned potential took the relaxation's first steps, and DFT finished it."]}, "run_times": {"this_property": ["r²SCAN+rVV10 single point, 4 runs (8 atoms): from 4 s (32 k-points) to 13 s (96 k-points) on 4 vCPUs (AMD EPYC), summing to 31 s.", "r²SCAN+rVV10 relaxation (8 atoms, 75 k-points, 5 steps): 21 s on 4 vCPUs (AMD EPYC).", "r²SCAN+rVV10 single point with band energies, 3 runs (8 atoms): from 8 s (75 k-points, bands at 30 k-points) to 10 s (75 k-points, bands at 49 k-points) on 4 vCPUs (AMD EPYC), summing to 26 s.", "r²SCAN+rVV10+SOC single point with band energies, 2 runs (8 atoms): 22 s (12 k-points, bands at 3 k-points) and 31 s (32 k-points, bands at 9 k-points) on 4 vCPUs (AMD EPYC).", "r²SCAN+rVV10+SOC single point with band energies (8 atoms, 32 k-points, with a search for the band edges over many further k-points): 13 s on 16 vCPUs (AMD EPYC).", "The learned potential PET-MAD, first guess at the structure, which DFT may not use (8 atoms): 11 s on 4 vCPUs (AMD EPYC).", "r²SCAN+rVV10 single point, 4 runs (8 atoms): from 11 s (96 k-points) to 17 s (256 k-points) on 4 vCPUs (AMD EPYC), summing to 59 s.", "r²SCAN+rVV10 relaxation (8 atoms, 5×5×5 k-mesh, 5 steps): 19 s on 4 vCPUs (AMD EPYC).", "r²SCAN+rVV10 relaxation (96 atoms, 2×2×2 k-mesh, 4 steps): 2.4 min on 16 vCPUs (AMD EPYC).", "r²SCAN+rVV10 single point with band energies, 3 runs (8 atoms): from 7 s (12 k-points, bands at 3 k-points) to 28 s (147 k-points, bands at 70 k-points) on 4 vCPUs (AMD EPYC), summing to 47 s.", "r²SCAN+rVV10 single point with band energies (96 atoms, 1 k-point, bands at 7 k-points): 99 s on 16 vCPUs (AMD EPYC).", "The learned potential PET-MAD, relaxations of the shaken end members, with the choice of their supercell (96 atoms): 57 s on 4 vCPUs (AMD EPYC).", "HSE06 single point with band energies, 2 runs (8 atoms, bands at 3 k-points): 37 s (12 k-points) and 43 s (75 k-points) on 16 vCPUs (AMD EPYC).", "HSE06 single point with band energies, 2 runs (8 atoms, bands at 3 k-points): 21 s (12 k-points) and 32 s (75 k-points) on 16 vCPUs (AMD EPYC).", "icet and the learned potential PET-MAD, search for a special quasirandom structure, and its relaxation to start DFT from (96 atoms): 46 s on 4 vCPUs (AMD EPYC).", "r²SCAN+rVV10+SOC single point with band energies (8 atoms, 12 k-points, bands at 3 k-points): 29 s on 4 vCPUs (AMD EPYC).", "r²SCAN+rVV10+SOC single point with band energies (96 atoms, 1 k-point, bands at 1 k-point): 2.2 min on 16 vCPUs (AMD EPYC).", "HSE06 single point with unfolded bands (96 atoms, 1 k-point, bands at 3 k-points): 69 min on 32 vCPUs (AMD EPYC).", "Together these used 39 vCPU-hours.", "Of these, the runs added for a random alloy's supercell (methods run: r²SCAN+rVV10, a learned potential, HSE06, r²SCAN+rVV10+SOC) used 39 vCPU-hours.", "A calculation may also rest on runs that weren't added for it.", "Its runs, timed or not, include those on its pure end members."]}}